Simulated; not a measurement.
{"title": "Diffusion of Ag through Zr, by vacancies", "series": ["Ag in elemental metals, on the host's site", "Guests in Zr, on the host's site"], "method": "Plane-wave PAW DFT in our DFT code, in a neutral periodic cell of the ideal crystal, of fixed size, at 0 K, with no zero-point energy or spin–orbit coupling. The learned potential PET-MAD-S 1.6 proposed starting structures, and gives none of the values. r²SCAN relaxed them with quicker settings: a 2×2×2 k-mesh, a smearing of 0.2 eV, coarser grids, larger cores for a host's late metals, and plane waves that fade out around 390 eV. r²SCAN's energies are single points at those structures, on a 5×5×4 mesh (interpolated from a coarser one) with that cutoff at 450 eV and a search for lower electronic and magnetic states, and are extrapolated from a smearing of 0.1 eV to none. PBEsol, RPBE and optB86b-vdW gave single points on the coarse mesh, with spin only where r²SCAN has moments and with those structures stretched to each one's own lattice, and take r²SCAN's correction for the mesh.", "search": "The potential found 7 forms and tried 22 paths between them. r²SCAN then made 8 relaxations, screened the saddles that could matter by single points, and made 4 climbing-image elastic bands, from bent starts. No saddle's vibrations were calculated. The search allows one vacancy, within 5.8 Å of the guest, and at most one host atom on a wrong site, so it leaves out clusters of vacancies. This is diffusion through the perfect lattice, while in a real film grain boundaries are often much faster.", "definitions": "The migration barrier is the highest saddle of the lowest path found on which the guest can travel without end, over the defect's lowest form. The pair has to travel as a whole, so the vacancy must also get round the guest, or leave it and come back. A binding energy is positive where the two attract. The activation energies are the highest saddle over the lone guest on its site, with and without the cost of making the vacancy, and hold at low temperature while few guests are paired. But where a vacancy costs less than the binding energy, most guests on these sites are paired in equilibrium, so the one with equilibrium vacancies counts from the pair, and equals the migration barrier. Clusters aren't allowed for. A guest that prefers another sort of site has to pay that difference too. A removed host atom joins the host. A relaxation volume is by how much the defect would swell the crystal at a fixed shape (which the bulk modulus also assumes), and directions are on the conventional cell's three axes.", "known_errors": "Against measurements, the main method's activation energies were 7% off on average (0.23 eV, and at worst 32% too low, for Pt in Pt) for self-diffusion in 9 metals, and 6% off on average (0.22 eV, and at worst 17% too high, for Al in Zr) for 14 solutes in Ni, W, Ti and Zr. Differences between guests in one host were off by 0.28 eV, which is 74% of their mean size, and 10 of the 11 over 0.3 eV had the right sign. That misses our mark for the differences. The barrier wasn't checked apart from the other terms. In tests, a final mesh 1.6 times as dense moved 9 barriers by 0.01 eV on average (0.4% of their size, and 0.03 eV at most), and 21 vacancies' formation energies by 0.03 eV on average (1.4% of their size, and 0.13 eV at most). Cells of twice the size moved 14 barriers by 0.09 eV on average (3.0% of their size, and 0.39 eV at most), and 12 vacancies' formation energies by 0.07 eV on average (2.3% of their size, and 0.29 eV at most). VASP in our DFT code's place moved 7 barriers by 0.01 eV on average (0.3% of their size, and 0.02 eV at most), and 4 vacancies' formation energies by 0.01 eV on average (0.3% of their size, and 0.02 eV at most). The search can miss a lower path or form. Of 53 routes that a test searched again, twice as hard and with other potentials, 4 ended with a saddle or a resting form over 0.1 eV lower, and 2 with one that much higher, by up to 23% of the barrier. Binding energies are less sure in proportion. The denser mesh moved 7 of them by 0.03 eV on average (9% of their size, and 0.06 eV at most), and the larger cells moved 10 by 0.04 eV (10%, and 0.14 eV at most).", "host": {"name": "Zr", "structure": "hexagonal close-packed", "space_group": "P6_3/mmc (194)", "r²SCAN lattice constants, Å": [3.245, 3.245, 5.155], "r²SCAN bulk modulus, GPa": 95, "supercell": "96 sites, at least 12.98 Å from their images"}, "values": {"migration barrier, eV": {"r²SCAN": 0.86, "PBEsol": 0.85, "RPBE": 0.73, "optB86b-vdW": 0.81}, "vacancy's formation energy, eV": {"r²SCAN": 2.29, "PBEsol": 2.18, "RPBE": 2.05, "optB86b-vdW": 2.17}, "activation energy with equilibrium vacancies, eV": {"r²SCAN": 3.05, "PBEsol": 2.95, "RPBE": 2.69, "optB86b-vdW": 2.9}, "binding energy of the lowest pair, eV": {"r²SCAN": 0.1, "PBEsol": 0.08, "RPBE": 0.09, "optB86b-vdW": 0.08}, "activation energy at a fixed concentration of vacancies, eV": {"r²SCAN": 0.76, "PBEsol": 0.77, "RPBE": 0.64, "optB86b-vdW": 0.73}, "r²SCAN binding energy of a pair 5.59 Å apart, partly with the quicker settings, eV": -0.07, "the path's highest hop that moves the guest": {"in which": "the guest moves 3.27 Å", "its top over the lowest pair, eV": {"r²SCAN": 0.86, "PBEsol": 0.85, "RPBE": 0.73, "optB86b-vdW": 0.81}}, "directions": "That barrier is for travel within the (0 0 1) plane or any equivalent. A vacancy that goes further than 5.8 Å from the guest wasn't tried, and might open more directions at that barrier.", "migration barrier in all three dimensions (an upper bound), eV": {"r²SCAN": 0.98, "PBEsol": 0.93, "RPBE": 0.83, "optB86b-vdW": 0.89}, "agreement": "r²SCAN, PBEsol, RPBE and optB86b-vdW put the migration barrier from 0.73 to 0.86 eV, a spread of 15% of r²SCAN's value."}, "rates": {"about": "Each is log₁₀ of a rate in s⁻¹, as ν exp(−E/kT) with that functional's energy. ν is 1.8 THz, the frequency in a sine-shaped well of the limiting hop's r²SCAN height, length and mass. That leaves out the entropy and the number of equivalent hops, which can add two or more decades, and an error of 0.1 eV is 0.75 decades at 400 °C.", "one pair's passages over the highest saddle": {"100 °C": {"r²SCAN": 0.6, "PBEsol": 0.8, "RPBE": 2.4, "optB86b-vdW": 1.3}, "400 °C": {"r²SCAN": 5.8, "PBEsol": 5.9, "RPBE": 6.8, "optB86b-vdW": 6.2}, "800 °C": {"r²SCAN": 8.2, "PBEsol": 8.3, "RPBE": 8.8, "optB86b-vdW": 8.4}}, "one guest atom's, with equilibrium vacancies": {"100 °C": {"r²SCAN": -29.0, "PBEsol": -27.6, "RPBE": -24.1, "optB86b-vdW": -26.9}, "400 °C": {"r²SCAN": -10.6, "PBEsol": -9.8, "RPBE": -7.9, "optB86b-vdW": -9.4}, "800 °C": {"r²SCAN": -2.1, "PBEsol": -1.6, "RPBE": -0.4, "optB86b-vdW": -1.4}}}, "the lowest form, in r²SCAN": {"form": "The guest is on a site of Zr, 0.03 Å from its centre. Empty site: Zr (3.2 Å from the guest).", "guest's nearest atoms' distances, Å": {"Zr": [3.11, 3.11, 3.13, 3.15, 3.15, 3.17, 3.17, 3.2, 3.2, 3.26, 3.26]}, "guest's moment, μB": 0.01, "relaxation volume, Å³": -17.3, "atoms around the guest (x y z from it, Å)": "Zr 0.12 1.80 2.53; Zr -1.50 -1.01 2.53; Zr 1.65 -0.95 -2.49; Zr 0.02 1.85 -2.55; Zr -1.59 -0.94 -2.55; Zr 1.54 -2.77 0.06; Zr 3.17 0.05 0.06; Zr -3.20 0.03 0.02; Zr -1.63 2.76 0.02; Zr 1.68 2.79 -0.03; Zr -1.58 -2.85 -0.03"}, "the highest saddle, in r²SCAN": {"on a hop in which": "the guest moves 3.27 Å", "guest's nearest atoms' distances, Å": {"Zr": [2.79, 2.95, 2.96, 3.06, 3.36, 3.37, 3.38, 3.38]}, "guest's moment, μB": 0.0, "relaxation volume, Å³": -13.8, "atoms around the guest (x y z from it, Å)": "Zr 0.00 2.79 0.01; Zr 0.01 -1.32 -2.64; Zr 0.01 -1.32 2.65; Zr 0.00 -3.06 0.01; Zr -1.60 1.58 -2.50; Zr 1.61 1.58 -2.50; Zr -1.60 1.59 2.51; Zr 1.61 1.58 2.52"}, "path": {"about": "Energies here are r²SCAN's with the quicker settings, over form A, which is the lowest with the final ones. These hops can be repeated without end, and each round advances the guest by 2.81 Å along [2 1 0] on average.", "forms": {"A": {"energy, eV": 0.0, "form": "The guest is on a site of Zr, 0.03 Å from its centre. Empty site: Zr (3.2 Å from the guest)."}, "B": {"energy, eV": 0.13, "form": "The guest is on a site of Zr, 0.04 Å from its centre. Empty site: Zr (3.3 Å from the guest)."}}, "hops": [{"from": "A", "to": "B", "in which": "an atom of Zr moves 3.06 Å", "top, eV": 0.65}, {"from": "B", "to": "B", "in which": "the guest moves 3.27 Å", "top, eV": 0.88}, {"from": "B", "to": "A", "in which": "an atom of Zr moves 3.06 Å", "top, eV": 0.65}, {"from": "A", "to": "A", "in which": "an atom of Zr moves 3.04 Å", "top, eV": 0.49}]}, "run_times": ["r²SCAN relaxation of the perfect supercell, in our DFT code (96 atoms): 91 s on 16 vCPUs (AMD EPYC).", "r²SCAN single points at the full cutoff, on the fine mesh with a search for lower electronic states, and on the coarse mesh, in our DFT code, 7 runs (95 to 96 atoms): 674 to 1,649 s each on 16 vCPUs (AMD EPYC, Intel Xeon).", "single points in PBEsol, RPBE, optB86b-vdW, in our DFT code, 4 runs (95 to 96 atoms): 165 to 4,339 s each on 8 vCPUs (AMD EPYC, Intel Xeon).", "relaxations of a reference crystal or molecule in each functional, in our DFT code, 4 runs (1 to 2 atoms): 7 to 16 s each on 8 vCPUs (AMD EPYC, Intel Xeon).", "a search for forms and paths with the learned potential PET-MAD-S 1.6, which only proposes structures (95 atoms): 195 s on 8 vCPUs (AMD EPYC).", "a stretch of the search for the lowest path, which is many r²SCAN relaxations and elastic bands, in our DFT code (95 atoms): 1,773 s on 16 vCPUs (AMD EPYC).", "a search for single sites' forms with the learned potential PET-MAD-S 1.6, which only proposes structures, 2 runs (95 to 96 atoms): 78 to 129 s each on 4 vCPUs (AMD EPYC).", "r²SCAN relaxations of one site, in our DFT code, 2 runs (95 to 96 atoms): 86 to 103 s each on 8 vCPUs (AMD EPYC)."]}